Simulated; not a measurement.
{"formula": "BiScTe3", "space_group": "R3m", "property": "point defect", "of": {"defect": "Sn on Bi's site"}, "method": {"name": "DD-RSH-CAM supercell at one k-point, with the atoms held where r²SCAN+rVV10 left them after a search in PBEsol, and corrected for its size", "program": "VASP 6.6.1, with our DFT code for the band gap and the permittivities, and pydefect 0.10.1 for the correction", "known_error": "Seventeen donors' levels were 0.19 eV from measured ones on average, but the six deeper than 0.1 eV were 0.4 off and the worst 1.7."}, "notes": ["Charges from +1 to −1 were calculated, in a supercell of 50 atoms whose images lie 11.2 Å apart. There, at one mean-value k-point, away from Γ, VASP relaxed eight defect structures with PBEsol, and then, with r²SCAN+rVV10, the best at each charge that the defect held. A relaxation stops, often at its first step in the second functional, once it is predicted to gain under 4 meV more in the first or 8 meV in the second, and that gain is counted. One that runs out of steps may have up to 50 meV left. The size correction (after Kumagai and Oba) uses a static permittivity of 17 to 43 by axis.", "VASP then ran DD-RSH-CAM on two of the defect's structures and on the perfect cell, with the atoms held. Those are the states that were stable in r²SCAN or might become so, and the hybrid hasn't tested any other charge. The valence-band top is the perfect cell's highest level, moved by r²SCAN's step from its k-point to the true top, and the gap of 1.2 eV is DD-RSH-CAM's by our DFT code. Spin–orbit coupling is left out, and may narrow that gap by up to about 1 eV. DD-RSH-CAM's share of exact exchange falls from 100% at short range to 7% at long range, which is the inverse of the crystal's electronic permittivity, and is half way between at 0.4 Å.", "Only the nearest neighbours are listed, so longer bonds may be left out.", "A shallow level's depth isn't the hybrid's own, since the model takes its mass and permittivity from the study in r²SCAN.", "The remaining notes are on the crystal's structure and ground state.", "Without spin–orbit coupling, the gap in r²SCAN+rVV10 of a compound of Pb, Bi or Po can be far wider than the real one, as it is in PbTe and Bi₂Te₃.", "With spin–orbit coupling a gap in r²SCAN+rVV10 is usually too narrow, so it needn't be nearer the real one than the gap without."], "values": {"host_band_gap_eV": 1.24, "stable_charges": [0, -1], "transition_levels": [{"charges": "0/-1", "above_valence_band_eV": 0.0, "below_conduction_band_eV": 1.24, "kind": "shallow acceptor"}]}, "structure": {"cell": {"a": 4.248, "c": 30.965}, "sites": [["Bi", "3a", 0, 0, 0], ["Sc", "3a", 0, 0, 0.2038], ["Te", "3a", 0, 0, 0.3895], ["Te", "3a", 0, 0, 0.5946], ["Te", "3a", 0, 0, 0.8221]], "relaxed_in": "r²SCAN+rVV10", "starting_structure": "a calculated one, made by putting other elements into a structure from the Materials Project or the Crystallography Open Database and relaxing it with the learned potential PET-OMat"}, "ground_state": {"method": "r²SCAN+rVV10", "program": "our DFT code", "energy_above_hull_meV_per_atom": 23, "magnetic_order": "none"}, "notes_on_the_results": {"notes": ["As the Fermi level rises through the gap, the defect's charge goes from 0 to −1. (0/−1) is shallow: no deeper state of its hole was found, and a hydrogen-like model with a calculated band mass of 0.59 free-electron masses binds it by under 0.01 eV. No positive state was found to be stable in the gap.", "Counting from the valence-band top, the study from r²SCAN+rVV10's energies, in HSE06's gap of 1.3 eV, has (0/−1) shallow, under 0.01 eV from the valence-band top by a hydrogen-like model.", "At a charge of −1, it has 6 Te at 3.00 to 3.31 Å, where Bi had 6 Te at 3.01 to 3.32 Å."]}, "run_times": {"this_property": ["Our DFT code, r²SCAN DFPT permittivity and Born charges with their ground state (5 atoms, 169 k-points, further k-points of its own for the field's response): 39 s on 16 vCPUs (AMD EPYC).", "Our DFT code, RPA@r²SCAN dielectric matrix at one q-point with its ground state (5 atoms, 4 k-points, 673 empty bands, 150 eV screening cutoff): 11 s on 16 vCPUs (AMD EPYC).", "Our DFT code, DD-RSH-CAM single point (5 atoms, 100 k-points): 50 s on 16 vCPUs (AMD EPYC).", "Our DFT code, DD-RSH-CAM's screened stand-in single point with band energies (5 atoms, 100 k-points, bands at 3 k-points): 87 s on 16 vCPUs (AMD EPYC).", "Our DFT code, r²SCAN single point, 2 runs (5 atoms): 5 s (64 k-points) and 17 s (338 k-points) on 4 vCPUs (Intel Xeon).", "Our DFT code, r²SCAN single point with band energies, 5 runs (5 atoms): from 4 s (121 k-points, bands at 4 k-points) to 8 s (64 k-points, bands at 49 k-points) on 4 vCPUs, summing to 30 s.", "Our DFT code, HSE06 single point with band energies (5 atoms, 100 k-points, bands at 3 k-points): 93 s on 16 vCPUs (AMD EPYC).", "Our DFT code, r²SCAN DFPT Γ-point phonons, permittivity and Born charges with their ground state (5 atoms, 169 k-points, further k-points of its own for the field's response): 38 s on 16 vCPUs (AMD EPYC).", "pydefect, finite-size charge corrections, 8 runs: 2 to 3 s each on 4 vCPUs, summing to 19 s.", "Its runs, timed or not, include those on the perfect crystal, and the semilocal search for the defect's structures."]}}